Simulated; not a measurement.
{"material": "amorphous Ge₀.₉Zr₀.₁O₂ on 4H-SiC", "family": "amorphous insulators on GaN and silicon carbide", "design": {"channel": "4H-SiC", "host": "Ge", "guest": "Zr", "share": 0.1, "nitrogen": 0}, "what": "one periodic stack of amorphous Ge₀.₉Zr₀.₁O₂ and 4H-SiC(0001), with two interfaces", "formula": "Zr3C120Ge32H24O82Si120", "method": "Quenched from the melt with the learned potential PET-MAD, and partly relaxed in r²SCAN with the channel's inner planes held. The barriers use this stack's line-up, HSE06 edges for the channel, and dielectric-dependent PBE0 edges for the vibrating glass. The channel is two mirrored halves, whose backs are capped with hydrogen and face each other across a gap.", "check_against_measurements": {"summary": "Barriers for holes were compared with 18 photoemission values from three groups, mostly of simple oxides on GaN. A change of insulator within one group's values was 0.63 eV off, against 1.03 eV for predicting no change, but among the metal oxides alone it was hardly better than predicting no change. Barriers for electrons failed the same check (1.6 eV off, no better than no change), and oxynitrides, the interface's own dipole and the other properties are unchecked.", "properties": {"barrier for holes": {"bar": "missed, with an error in a change of 0.63 eV, where 0.5 was allowed and predicting no change gives 1.03", "least_change_taken_as_resolved": "0.65 eV"}}, "failed": {"barrier for electrons": "an error in a change of 1.63 eV, against a bar of 0.50 and 1.60 for predicting no change"}}, "known_limit": "Against 12 measured cases on GaN and SiC, ten of this method's conduction edges were within about 0.8 eV, as often high as low. MgO's was about 3 eV too low, and that of an oxide of Al and Ti 1.5 eV too high. So a change in the barrier for electrons between insulators was no better than predicting none.", "caveats": ["By our own rule, a cell is partly crystallised if its cations' strongest Bragg peak is over half a perfect crystal's. Glassy ones have 0.15 to 0.4 of it, and some lie between.", "The hybrid's gaps of these glasses can miss those of real films by about 2 eV either way. Silica's is 9.9 eV against a measured 8.9 (Afanas'ev and Stesmans, 2000), and MgO's barriers on GaN are 2.3 eV for holes and 0.1 for electrons, against a measured 1.2 and 2.8 (Supardan and colleagues, 2019)."], "quench_ps": 14.4, "partly_crystallised": false, "strongest_bragg_peak_of_the_cations": 0.218, "barriers_ev": {"electrons": 0.254, "holes": 3.131}, "r2scan_gap_at_one_k_point_ev": 1.864, "largest_force_left_ev_angstrom": 0.194, "structure_from_learned_potential": {"lattice_angstrom": [[9.228, 5.328, 0.0], [-9.228, 5.328, 0.0], [0.0, 0.0, 46.07]], "sites_fractional": [["Si", 0.9993, 0.5065, 0.5951], ["Si", 0.1683, 0.8368, 0.5933], ["Si", 0.0064, 0.0036, 0.5967], ["Si", 0.1678, 0.3367, 0.5949], ["Si", 0.3324, 0.672, 0.5928], ["Si", 0.3374, 0.1693, 0.5959], ["Si", 0.4996, 0.5143, 0.5979], ["Si", 0.6705, 0.8432, 0.5941], ["Si", 0.5015, 0.0021, 0.5945], ["Si", 0.6661, 0.3325, 0.5956], ["Si", 0.8335, 0.6693, 0.5951], ["Si", 0.8331, 0.1707, 0.5949], ["C", 0.1647, 0.6688, 0.5803], ["C", 0.3367, 0.0041, 0.5807], ["C", 0.1708, 0.1704, 0.582], ["C", 0.3333, 0.5037, 0.5811], ["C", 0.5017, 0.8377, 0.5802], ["C", 0.502, 0.342, 0.5839], ["C", 0.668, 0.6728, 0.5822], ["C", 0.8401, 0.0073, 0.5818], ["C", 0.6668, 0.1687, 0.5805], ["C", 0.8311, 0.5007, 0.5814], ["C", 0.9998, 0.8355, 0.581], ["C", 0.0004, 0.3384, 0.5821], ["Si", 0.1658, 0.6666, 0.5398], ["Si", 0.3341, 0.0009, 0.5401], ["Si", 0.1674, 0.1669, 0.5408], ["Si", 0.3337, 0.5002, 0.5403], ["Si", 0.5004, 0.8344, 0.5398], ["Si", 0.5002, 0.3354, 0.5414], ["Si", 0.6666, 0.6673, 0.5408], ["Si", 0.835, 0.0013, 0.5406], ["Si", 0.6665, 0.1669, 0.5401], ["Si", 0.8327, 0.4998, 0.5404], ["Si", 0.9995, 0.8338, 0.5404], ["Si", 0.9999, 0.3343, 0.5406], ["C", 0.1667, 0.5, 0.5266], ["C", 0.3333, 0.8333, 0.5266], ["C", 0.1667, 1.0, 0.5266], ["C", 0.3333, 0.3333, 0.5266], ["C", 0.5, 0.6667, 0.5266], ["C", 0.5, 0.1667, 0.5266], ["C", 0.6667, 0.5, 0.5266], ["C", 0.8333, 0.8333, 0.5266], ["C", 0.6667, 1.0, 0.5266], ["C", 0.8333, 0.3333, 0.5266], ["C", 0.0, 0.6667, 0.5266], ["C", 0.0, 0.1667, 0.5266], ["Si", 0.1667, 0.5, 0.4855], ["Si", 0.3333, 0.8333, 0.4855], ["Si", 0.1667, 1.0, 0.4855], ["Si", 0.3333, 0.3333, 0.4855], ["Si", 0.5, 0.6667, 0.4855], ["Si", 0.5, 0.1667, 0.4855], ["Si", 0.6667, 0.5, 0.4855], ["Si", 0.8333, 0.8333, 0.4855], ["Si", 0.6667, 1.0, 0.4855], ["Si", 0.8333, 0.3333, 0.4855], ["Si", 0.0, 0.6667, 0.4855], ["Si", 0.0, 0.1667, 0.4855], ["C", 0.1667, 0.6667, 0.4718], ["C", 0.3333, 0.0, 0.4718], ["C", 0.1667, 0.1667, 0.4718], ["C", 0.3333, 0.5, 0.4718], ["C", 0.5, 0.8333, 0.4718], ["C", 0.5, 0.3333, 0.4718], ["C", 0.6667, 0.6667, 0.4718], ["C", 0.8333, 0.0, 0.4718], ["C", 0.6667, 0.1667, 0.4718], ["C", 0.8333, 0.5, 0.4718], ["C", 0.0, 0.8333, 0.4718], ["C", 0.0, 0.3333, 0.4718], ["Si", 0.1667, 0.6667, 0.4309], ["Si", 0.3333, 0.0, 0.4309], ["Si", 0.1667, 0.1667, 0.4309], ["Si", 0.3333, 0.5, 0.4309], ["Si", 0.5, 0.8333, 0.4309], ["Si", 0.5, 0.3333, 0.4309], ["Si", 0.6667, 0.6667, 0.4309], ["Si", 0.8333, 0.0, 0.4309], ["Si", 0.6667, 0.1667, 0.4309], ["Si", 0.8333, 0.5, 0.4309], ["Si", 0.0, 0.8333, 0.4309], ["Si", 0.0, 0.3333, 0.4309], ["C", 1.0, 0.5, 0.4173], ["C", 0.1667, 0.8333, 0.4173], ["C", 0.0, 0.0, 0.4173], ["C", 0.1667, 0.3333, 0.4173], ["C", 0.3333, 0.6667, 0.4173], ["C", 0.3333, 0.1667, 0.4173], ["C", 0.5, 0.5, 0.4173], ["C", 0.6667, 0.8333, 0.4173], ["C", 0.5, 1.0, 0.4173], ["C", 0.6667, 0.3333, 0.4173], ["C", 0.8333, 0.6667, 0.4173], ["C", 0.8333, 0.1667, 0.4173], ["Si", 1.0, 0.5, 0.3762], ["Si", 0.1667, 0.8333, 0.3762], ["Si", 0.0, 0.0, 0.3762], ["Si", 0.1667, 0.3333, 0.3762], ["Si", 0.3333, 0.6667, 0.3762], ["Si", 0.3333, 0.1667, 0.3762], ["Si", 0.5, 0.5, 0.3762], ["Si", 0.6667, 0.8333, 0.3762], ["Si", 0.5, 1.0, 0.3762], ["Si", 0.6667, 0.3333, 0.3762], ["Si", 0.8333, 0.6667, 0.3762], ["Si", 0.8333, 0.1667, 0.3762], ["C", 0.1667, 0.6667, 0.3625], ["C", 0.3333, 0.0, 0.3625], ["C", 0.1667, 0.1667, 0.3625], ["C", 0.3333, 0.5, 0.3625], ["C", 0.5, 0.8333, 0.3625], ["C", 0.5, 0.3333, 0.3625], ["C", 0.6667, 0.6667, 0.3625], ["C", 0.8333, 0.0, 0.3625], ["C", 0.6667, 0.1667, 0.3625], ["C", 0.8333, 0.5, 0.3625], ["C", 0.0, 0.8333, 0.3625], ["C", 0.0, 0.3333, 0.3625], ["H", 0.1667, 0.6667, 0.3393], ["H", 0.3333, 0.0, 0.3393], ["H", 0.1667, 0.1667, 0.3393], ["H", 0.3333, 0.5, 0.3393], ["H", 0.5, 0.8333, 0.3393], ["H", 0.5, 0.3333, 0.3393], ["H", 0.6667, 0.6667, 0.3393], ["H", 0.8333, 0.0, 0.3393], ["H", 0.6667, 0.1667, 0.3393], ["H", 0.8333, 0.5, 0.3393], ["H", 0.0, 0.8333, 0.3393], ["H", 0.0, 0.3333, 0.3393], ["Si", 0.0045, 0.5093, 0.9984], ["Si", 0.1704, 0.8369, 0.001], ["Si", 0.0037, 0.0024, 0.0024], ["Si", 0.1721, 0.3389, 0.9996], ["Si", 0.3374, 0.6696, 0.0005], ["Si", 0.3354, 0.1703, 0.0001], ["Si", 0.498, 0.501, 0.0003], ["Si", 0.6747, 0.834, 0.0], ["Si", 0.5006, 0.0024, 0.0013], ["Si", 0.6641, 0.3351, 0.999], ["Si", 0.8375, 0.6681, 0.0015], ["Si", 0.8317, 0.1636, 0.9995], ["C", 0.1708, 0.6701, 0.0139], ["C", 0.3343, 0.0035, 0.0142], ["C", 0.1699, 0.1711, 0.0137], ["C", 0.3351, 0.5035, 0.0146], ["C", 0.5059, 0.8359, 0.013], ["C", 0.5008, 0.3358, 0.0138], ["C", 0.6685, 0.6656, 0.0136], ["C", 0.8354, 0.0015, 0.0147], ["C", 0.668, 0.1703, 0.0132], ["C", 0.8338, 0.4994, 0.0128], ["C", 0.0028, 0.8339, 0.015], ["C", 0.0006, 0.3364, 0.0112], ["Si", 0.1672, 0.6669, 0.0547], ["Si", 0.3331, 0.0006, 0.0549], ["Si", 0.1676, 0.1679, 0.0547], ["Si", 0.3335, 0.5005, 0.055], ["Si", 0.5012, 0.8336, 0.0545], ["Si", 0.5002, 0.3338, 0.0546], ["Si", 0.6668, 0.6664, 0.0547], ["Si", 0.8332, 0.0003, 0.055], ["Si", 0.6671, 0.1677, 0.0544], ["Si", 0.8332, 0.4995, 0.0543], ["Si", 0.0005, 0.8332, 0.0553], ["Si", 0.0001, 0.3341, 0.0536], ["C", 0.1667, 0.5, 0.0682], ["C", 0.3333, 0.8333, 0.0682], ["C", 0.1667, 1.0, 0.0682], ["C", 0.3333, 0.3333, 0.0682], ["C", 0.5, 0.6667, 0.0682], ["C", 0.5, 0.1667, 0.0682], ["C", 0.6667, 0.5, 0.0682], ["C", 0.8333, 0.8333, 0.0682], ["C", 0.6667, 1.0, 0.0682], ["C", 0.8333, 0.3333, 0.0682], ["C", 0.0, 0.6667, 0.0682], ["C", 0.0, 0.1667, 0.0682], ["Si", 0.1667, 0.5, 0.1093], ["Si", 0.3333, 0.8333, 0.1093], ["Si", 0.1667, 1.0, 0.1093], ["Si", 0.3333, 0.3333, 0.1093], ["Si", 0.5, 0.6667, 0.1093], ["Si", 0.5, 0.1667, 0.1093], ["Si", 0.6667, 0.5, 0.1093], ["Si", 0.8333, 0.8333, 0.1093], ["Si", 0.6667, 1.0, 0.1093], ["Si", 0.8333, 0.3333, 0.1093], ["Si", 0.0, 0.6667, 0.1093], ["Si", 0.0, 0.1667, 0.1093], ["C", 0.1667, 0.6667, 0.123], ["C", 0.3333, 0.0, 0.123], ["C", 0.1667, 0.1667, 0.123], ["C", 0.3333, 0.5, 0.123], ["C", 0.5, 0.8333, 0.123], ["C", 0.5, 0.3333, 0.123], ["C", 0.6667, 0.6667, 0.123], ["C", 0.8333, 0.0, 0.123], ["C", 0.6667, 0.1667, 0.123], ["C", 0.8333, 0.5, 0.123], ["C", 0.0, 0.8333, 0.123], ["C", 0.0, 0.3333, 0.123], ["Si", 0.1667, 0.6667, 0.164], ["Si", 0.3333, 0.0, 0.164], ["Si", 0.1667, 0.1667, 0.164], ["Si", 0.3333, 0.5, 0.164], ["Si", 0.5, 0.8333, 0.164], ["Si", 0.5, 0.3333, 0.164], ["Si", 0.6667, 0.6667, 0.164], ["Si", 0.8333, 0.0, 0.164], ["Si", 0.6667, 0.1667, 0.164], ["Si", 0.8333, 0.5, 0.164], ["Si", 0.0, 0.8333, 0.164], ["Si", 0.0, 0.3333, 0.164], ["C", 1.0, 0.5, 0.1775], ["C", 0.1667, 0.8333, 0.1775], ["C", 0.0, 0.0, 0.1775], ["C", 0.1667, 0.3333, 0.1775], ["C", 0.3333, 0.6667, 0.1775], ["C", 0.3333, 0.1667, 0.1775], ["C", 0.5, 0.5, 0.1775], ["C", 0.6667, 0.8333, 0.1775], ["C", 0.5, 1.0, 0.1775], ["C", 0.6667, 0.3333, 0.1775], ["C", 0.8333, 0.6667, 0.1775], ["C", 0.8333, 0.1667, 0.1775], ["Si", 1.0, 0.5, 0.2186], ["Si", 0.1667, 0.8333, 0.2186], ["Si", 0.0, 0.0, 0.2186], ["Si", 0.1667, 0.3333, 0.2186], ["Si", 0.3333, 0.6667, 0.2186], ["Si", 0.3333, 0.1667, 0.2186], ["Si", 0.5, 0.5, 0.2186], ["Si", 0.6667, 0.8333, 0.2186], ["Si", 0.5, 1.0, 0.2186], ["Si", 0.6667, 0.3333, 0.2186], ["Si", 0.8333, 0.6667, 0.2186], ["Si", 0.8333, 0.1667, 0.2186], ["C", 0.1667, 0.6667, 0.2323], ["C", 0.3333, 0.0, 0.2323], ["C", 0.1667, 0.1667, 0.2323], ["C", 0.3333, 0.5, 0.2323], ["C", 0.5, 0.8333, 0.2323], ["C", 0.5, 0.3333, 0.2323], ["C", 0.6667, 0.6667, 0.2323], ["C", 0.8333, 0.0, 0.2323], ["C", 0.6667, 0.1667, 0.2323], ["C", 0.8333, 0.5, 0.2323], ["C", 0.0, 0.8333, 0.2323], ["C", 0.0, 0.3333, 0.2323], ["H", 0.1667, 0.6667, 0.2555], ["H", 0.3333, 0.0, 0.2555], ["H", 0.1667, 0.1667, 0.2555], ["H", 0.3333, 0.5, 0.2555], ["H", 0.5, 0.8333, 0.2555], ["H", 0.5, 0.3333, 0.2555], ["H", 0.6667, 0.6667, 0.2555], ["H", 0.8333, 0.0, 0.2555], ["H", 0.6667, 0.1667, 0.2555], ["H", 0.8333, 0.5, 0.2555], ["H", 0.0, 0.8333, 0.2555], ["H", 0.0, 0.3333, 0.2555], ["O", 0.2131, 0.7378, 0.9183], ["O", 0.5203, 0.8078, 0.6745], ["O", 0.7371, 0.7166, 0.7635], ["Ge", 0.6318, 0.2037, 0.767], ["Ge", 0.598, 0.6945, 0.827], ["Ge", 0.4908, 0.2785, 0.9415], ["O", 0.5594, 0.7814, 0.7963], ["O", 0.8045, 0.0005, 0.6782], ["Ge", 0.2217, 0.5839, 0.7483], ["O", 0.9847, 0.5089, 0.6313], ["O", 0.4272, 0.9594, 0.8777], ["O", 0.4774, 0.1371, 0.9169], ["Ge", 0.1571, 0.9673, 0.7918], ["Ge", 0.8364, 0.5784, 0.885], ["O", 0.1293, 0.1048, 0.7801], ["O", 0.3448, 0.6676, 0.9646], ["O", 0.5146, 0.3005, 0.6796], ["Ge", 0.3933, 0.8881, 0.7834], ["O", 0.569, 0.8083, 0.8521], ["O", 0.3418, 0.1771, 0.9643], ["O", 0.4473, 0.6096, 0.9154], ["O", 0.1681, 0.4673, 0.9196], ["O", 0.4929, 0.5461, 0.6331], ["O", 0.8566, 0.6824, 0.9653], ["Ge", 0.9228, 0.61, 0.6555], ["O", 0.1808, 0.2578, 0.6884], ["O", 0.0118, 0.5422, 0.9635], ["Ge", 0.332, 0.5133, 0.9457], ["Ge", 0.7238, 0.6106, 0.7318], ["Ge", 0.4822, 0.2758, 0.7163], ["O", 0.9703, 0.3253, 0.6759], ["O", 0.0296, 0.0032, 0.6315], ["O", 0.3527, 0.7635, 0.7559], ["O", 0.0916, 0.5273, 0.7775], ["O", 0.1935, 0.3559, 0.9645], ["O", 0.8155, 0.1434, 0.9644], ["Ge", 0.5519, 0.5477, 0.8983], ["Ge", 0.1423, 0.3665, 0.6656], ["Ge", 0.8147, 0.3036, 0.6573], ["O", 0.0228, 0.7602, 0.677], ["O", 0.9978, 0.8354, 0.9233], ["O", 0.0023, 0.9941, 0.9676], ["Ge", 0.3909, 0.1094, 0.8802], ["O", 0.3187, 0.9984, 0.7768], ["Ge", 0.8641, 0.8413, 0.9485], ["O", 0.5454, 0.5311, 0.8091], ["O", 0.5834, 0.0156, 0.7765], ["O", 0.3496, 0.8491, 0.8198], ["O", 0.2769, 0.6642, 0.8665], ["O", 0.9639, 0.5669, 0.909], ["O", 0.0637, 0.2611, 0.7437], ["O", 0.6517, 0.8853, 0.7324], ["O", 0.1676, 0.3339, 0.63], ["Zr", 0.1533, 0.9541, 0.6586], ["O", 0.3427, 0.0194, 0.6775], ["O", 0.0241, 0.7949, 0.7814], ["O", 0.9501, 0.9692, 0.7273], ["Ge", 0.6725, 0.8973, 0.7697], ["O", 0.5706, 0.563, 0.8606], ["O", 0.7474, 0.7151, 0.7014], ["O", 0.8509, 0.5706, 0.7508], ["O", 0.547, 0.1743, 0.7337], ["O", 0.3208, 0.5011, 0.7376], ["Zr", 0.4146, 0.9193, 0.9285], ["O", 0.8193, 0.4556, 0.6764], ["Ge", 0.0386, 0.3, 0.9001], ["O", 0.4878, 0.0001, 0.9664], ["Ge", 0.0505, 0.6977, 0.9409], ["Ge", 0.9466, 0.4707, 0.7521], ["O", 0.8202, 0.1693, 0.6306], ["O", 0.9437, 0.966, 0.8689], ["O", 0.6618, 0.3076, 0.6314], ["O", 0.1219, 0.197, 0.9052], ["Ge", 0.49, 0.1523, 0.6564], ["Zr", 0.6068, 0.4005, 0.8294], ["O", 0.2156, 0.0114, 0.894], ["O", 0.6541, 0.1406, 0.6729], ["O", 0.6673, 0.8579, 0.629], ["O", 0.4652, 0.3668, 0.9121], ["Ge", 0.4138, 0.8251, 0.8526], ["O", 0.3465, 0.1524, 0.6315], ["O", 0.4403, 0.2269, 0.8527], ["O", 0.8545, 0.2091, 0.9081], ["O", 0.7363, 0.629, 0.9093], ["O", 0.1771, 0.8396, 0.9652], ["O", 0.1702, 0.8354, 0.6282], ["O", 0.7011, 0.8295, 0.9647], ["O", 0.7251, 0.4219, 0.8672], ["Ge", 0.7742, 0.0581, 0.9306], ["O", 0.2889, 0.5344, 0.6766], ["O", 0.8064, 0.7828, 0.8205], ["O", 0.4801, 0.4939, 0.9647], ["O", 0.3266, 0.6818, 0.6276], ["O", 0.8302, 0.6598, 0.6305], ["Ge", 0.7838, 0.8952, 0.7078], ["O", 0.6481, 0.3371, 0.9629], ["Ge", 0.9621, 0.8553, 0.844], ["Ge", 0.9923, 0.0866, 0.757], ["Ge", 0.4289, 0.6505, 0.6531], ["O", 0.0751, 0.5373, 0.7233], ["O", 0.8639, 0.9611, 0.9205], ["Ge", 0.6516, 0.9732, 0.656], ["O", 0.9669, 0.7167, 0.8632], ["O", 0.3125, 0.221, 0.7322], ["O", 0.8454, 0.0271, 0.7808], ["O", 0.8177, 0.2915, 0.7594], ["O", 0.5104, 0.0065, 0.6307], ["O", 0.5996, 0.9377, 0.9199], ["O", 0.0432, 0.4152, 0.8725], ["Ge", 0.0493, 0.0068, 0.9005], ["Ge", 0.8416, 0.6735, 0.7878], ["O", 0.8078, 0.5336, 0.8104], ["Ge", 0.1437, 0.5824, 0.8927], ["Ge", 0.2276, 0.321, 0.7243], ["O", 0.1359, 0.9596, 0.8297], ["O", 0.5807, 0.2605, 0.7971], ["O", 0.5673, 0.4496, 0.7323]]}, "structure_after_r2scan": {"lattice_angstrom": [[9.228, 5.328, 0.0], [-9.228, 5.328, 0.0], [0.0, 0.0, 46.07]], "sites_fractional": [["Si", 0.9986, 0.5042, 0.5947], ["Si", 0.167, 0.8352, 0.5933], ["Si", 0.0038, 0.0008, 0.5963], ["Si", 0.1657, 0.3339, 0.5942], ["Si", 0.3302, 0.6686, 0.5929], ["Si", 0.3345, 0.1664, 0.5954], ["Si", 0.4976, 0.5101, 0.5973], ["Si", 0.6686, 0.8413, 0.5942], ["Si", 0.4983, 0.9995, 0.5942], ["Si", 0.6647, 0.329, 0.5953], ["Si", 0.8314, 0.6656, 0.595], ["Si", 0.8328, 0.1693, 0.5942], ["C", 0.1642, 0.6677, 0.5804], ["C", 0.3342, 0.002, 0.5804], ["C", 0.1685, 0.1678, 0.5817], ["C", 0.3317, 0.5012, 0.5809], ["C", 0.4994, 0.8348, 0.5805], ["C", 0.5004, 0.339, 0.5839], ["C", 0.6666, 0.6708, 0.5824], ["C", 0.838, 0.0047, 0.5817], ["C", 0.665, 0.1656, 0.5803], ["C", 0.8298, 0.498, 0.5814], ["C", 0.9979, 0.8327, 0.5811], ["C", 0.9998, 0.337, 0.5816], ["Si", 0.1657, 0.6664, 0.5398], ["Si", 0.3336, 0.0004, 0.54], ["Si", 0.1671, 0.1664, 0.5406], ["Si", 0.3334, 0.4999, 0.5402], ["Si", 0.5, 0.8339, 0.5399], ["Si", 0.5, 0.3349, 0.5413], ["Si", 0.6665, 0.6671, 0.5408], ["Si", 0.8347, 0.0008, 0.5405], ["Si", 0.6662, 0.1663, 0.54], ["Si", 0.8324, 0.4992, 0.5404], ["Si", 0.9993, 0.8332, 0.5404], ["Si", 0.9999, 0.3342, 0.5403], ["C", 0.1667, 0.5, 0.5266], ["C", 0.3333, 0.8333, 0.5266], ["C", 0.1667, 1.0, 0.5266], ["C", 0.3333, 0.3333, 0.5266], ["C", 0.5, 0.6667, 0.5266], ["C", 0.5, 0.1667, 0.5266], ["C", 0.6667, 0.5, 0.5266], ["C", 0.8333, 0.8333, 0.5266], ["C", 0.6667, 1.0, 0.5266], ["C", 0.8333, 0.3333, 0.5266], ["C", 0.0, 0.6667, 0.5266], ["C", 0.0, 0.1667, 0.5266], ["Si", 0.1667, 0.5, 0.4855], ["Si", 0.3333, 0.8333, 0.4855], ["Si", 0.1667, 1.0, 0.4855], ["Si", 0.3333, 0.3333, 0.4855], ["Si", 0.5, 0.6667, 0.4855], ["Si", 0.5, 0.1667, 0.4855], ["Si", 0.6667, 0.5, 0.4855], ["Si", 0.8333, 0.8333, 0.4855], ["Si", 0.6667, 1.0, 0.4855], ["Si", 0.8333, 0.3333, 0.4855], ["Si", 0.0, 0.6667, 0.4855], ["Si", 0.0, 0.1667, 0.4855], ["C", 0.1667, 0.6667, 0.4718], ["C", 0.3333, 0.0, 0.4718], ["C", 0.1667, 0.1667, 0.4718], ["C", 0.3333, 0.5, 0.4718], ["C", 0.5, 0.8333, 0.4718], ["C", 0.5, 0.3333, 0.4718], ["C", 0.6667, 0.6667, 0.4718], ["C", 0.8333, 0.0, 0.4718], ["C", 0.6667, 0.1667, 0.4718], ["C", 0.8333, 0.5, 0.4718], ["C", 0.0, 0.8333, 0.4718], ["C", 0.0, 0.3333, 0.4718], ["Si", 0.1667, 0.6667, 0.4309], ["Si", 0.3333, 0.0, 0.4309], ["Si", 0.1667, 0.1667, 0.4309], ["Si", 0.3333, 0.5, 0.4309], ["Si", 0.5, 0.8333, 0.4309], ["Si", 0.5, 0.3333, 0.4309], ["Si", 0.6667, 0.6667, 0.4309], ["Si", 0.8333, 0.0, 0.4309], ["Si", 0.6667, 0.1667, 0.4309], ["Si", 0.8333, 0.5, 0.4309], ["Si", 0.0, 0.8333, 0.4309], ["Si", 0.0, 0.3333, 0.4309], ["C", 1.0, 0.5, 0.4173], ["C", 0.1667, 0.8333, 0.4173], ["C", 0.0, 0.0, 0.4173], ["C", 0.1667, 0.3333, 0.4173], ["C", 0.3333, 0.6667, 0.4173], ["C", 0.3333, 0.1667, 0.4173], ["C", 0.5, 0.5, 0.4173], ["C", 0.6667, 0.8333, 0.4173], ["C", 0.5, 1.0, 0.4173], ["C", 0.6667, 0.3333, 0.4173], ["C", 0.8333, 0.6667, 0.4173], ["C", 0.8333, 0.1667, 0.4173], ["Si", 1.0, 0.5, 0.3762], ["Si", 0.1667, 0.8333, 0.3762], ["Si", 0.0, 0.0, 0.3762], ["Si", 0.1667, 0.3333, 0.3762], ["Si", 0.3333, 0.6667, 0.3762], ["Si", 0.3333, 0.1667, 0.3762], ["Si", 0.5, 0.5, 0.3762], ["Si", 0.6667, 0.8333, 0.3762], ["Si", 0.5, 1.0, 0.3762], ["Si", 0.6667, 0.3333, 0.3762], ["Si", 0.8333, 0.6667, 0.3762], ["Si", 0.8333, 0.1667, 0.3762], ["C", 0.1667, 0.6667, 0.3625], ["C", 0.3333, 0.0, 0.3625], ["C", 0.1667, 0.1667, 0.3625], ["C", 0.3333, 0.5, 0.3625], ["C", 0.5, 0.8333, 0.3625], ["C", 0.5, 0.3333, 0.3625], ["C", 0.6667, 0.6667, 0.3625], ["C", 0.8333, 0.0, 0.3625], ["C", 0.6667, 0.1667, 0.3625], ["C", 0.8333, 0.5, 0.3625], ["C", 0.0, 0.8333, 0.3625], ["C", 0.0, 0.3333, 0.3625], ["H", 0.1667, 0.6667, 0.3393], ["H", 0.3333, 0.0, 0.3393], ["H", 0.1667, 0.1667, 0.3393], ["H", 0.3333, 0.5, 0.3393], ["H", 0.5, 0.8333, 0.3393], ["H", 0.5, 0.3333, 0.3393], ["H", 0.6667, 0.6667, 0.3393], ["H", 0.8333, 0.0, 0.3393], ["H", 0.6667, 0.1667, 0.3393], ["H", 0.8333, 0.5, 0.3393], ["H", 0.0, 0.8333, 0.3393], ["H", 0.0, 0.3333, 0.3393], ["Si", 0.0014, 0.5043, 0.9983], ["Si", 0.1687, 0.8323, 0.0001], ["Si", 0.0028, 0.9991, 0.0022], ["Si", 0.17, 0.3349, 0.9998], ["Si", 0.3359, 0.6664, 0.0], ["Si", 0.3332, 0.1663, 0.0003], ["Si", 0.4967, 0.4986, 0.0001], ["Si", 0.6739, 0.8322, 0.0003], ["Si", 0.4992, 0.9988, 0.0013], ["Si", 0.6611, 0.3293, 0.9985], ["Si", 0.8337, 0.6631, 0.0019], ["Si", 0.8304, 0.1599, 0.9996], ["C", 0.1691, 0.6663, 0.0134], ["C", 0.3325, 0.9995, 0.0139], ["C", 0.1681, 0.1677, 0.0137], ["C", 0.3333, 0.501, 0.0144], ["C", 0.504, 0.8326, 0.0129], ["C", 0.4994, 0.3331, 0.0135], ["C", 0.6663, 0.6632, 0.0138], ["C", 0.8353, 0.9993, 0.0148], ["C", 0.6667, 0.1665, 0.0131], ["C", 0.8311, 0.4949, 0.0127], ["C", 0.0016, 0.8305, 0.0146], ["C", 0.9989, 0.333, 0.0112], ["Si", 0.167, 0.6663, 0.0545], ["Si", 0.3326, 0.9998, 0.0548], ["Si", 0.1671, 0.1671, 0.0547], ["Si", 0.3332, 0.5003, 0.0549], ["Si", 0.5008, 0.8328, 0.0545], ["Si", 0.5001, 0.3334, 0.0545], ["Si", 0.6662, 0.6659, 0.0548], ["Si", 0.8333, 0.9999, 0.0551], ["Si", 0.6668, 0.1671, 0.0544], ["Si", 0.8325, 0.4983, 0.0543], ["Si", 0.0006, 0.8327, 0.0551], ["Si", 0.9997, 0.3335, 0.0537], ["C", 0.1667, 0.5, 0.0682], ["C", 0.3333, 0.8333, 0.0682], ["C", 0.1667, 1.0, 0.0682], ["C", 0.3333, 0.3333, 0.0682], ["C", 0.5, 0.6667, 0.0682], ["C", 0.5, 0.1667, 0.0682], ["C", 0.6667, 0.5, 0.0682], ["C", 0.8333, 0.8333, 0.0682], ["C", 0.6667, 1.0, 0.0682], ["C", 0.8333, 0.3333, 0.0682], ["C", 0.0, 0.6667, 0.0682], ["C", 0.0, 0.1667, 0.0682], ["Si", 0.1667, 0.5, 0.1093], ["Si", 0.3333, 0.8333, 0.1093], ["Si", 0.1667, 1.0, 0.1093], ["Si", 0.3333, 0.3333, 0.1093], ["Si", 0.5, 0.6667, 0.1093], ["Si", 0.5, 0.1667, 0.1093], ["Si", 0.6667, 0.5, 0.1093], ["Si", 0.8333, 0.8333, 0.1093], ["Si", 0.6667, 1.0, 0.1093], ["Si", 0.8333, 0.3333, 0.1093], ["Si", 0.0, 0.6667, 0.1093], ["Si", 0.0, 0.1667, 0.1093], ["C", 0.1667, 0.6667, 0.123], ["C", 0.3333, 0.0, 0.123], ["C", 0.1667, 0.1667, 0.123], ["C", 0.3333, 0.5, 0.123], ["C", 0.5, 0.8333, 0.123], ["C", 0.5, 0.3333, 0.123], ["C", 0.6667, 0.6667, 0.123], ["C", 0.8333, 0.0, 0.123], ["C", 0.6667, 0.1667, 0.123], ["C", 0.8333, 0.5, 0.123], ["C", 0.0, 0.8333, 0.123], ["C", 0.0, 0.3333, 0.123], ["Si", 0.1667, 0.6667, 0.164], ["Si", 0.3333, 0.0, 0.164], ["Si", 0.1667, 0.1667, 0.164], ["Si", 0.3333, 0.5, 0.164], ["Si", 0.5, 0.8333, 0.164], ["Si", 0.5, 0.3333, 0.164], ["Si", 0.6667, 0.6667, 0.164], ["Si", 0.8333, 0.0, 0.164], ["Si", 0.6667, 0.1667, 0.164], ["Si", 0.8333, 0.5, 0.164], ["Si", 0.0, 0.8333, 0.164], ["Si", 0.0, 0.3333, 0.164], ["C", 1.0, 0.5, 0.1775], ["C", 0.1667, 0.8333, 0.1775], ["C", 0.0, 0.0, 0.1775], ["C", 0.1667, 0.3333, 0.1775], ["C", 0.3333, 0.6667, 0.1775], ["C", 0.3333, 0.1667, 0.1775], ["C", 0.5, 0.5, 0.1775], ["C", 0.6667, 0.8333, 0.1775], ["C", 0.5, 1.0, 0.1775], ["C", 0.6667, 0.3333, 0.1775], ["C", 0.8333, 0.6667, 0.1775], ["C", 0.8333, 0.1667, 0.1775], ["Si", 1.0, 0.5, 0.2186], ["Si", 0.1667, 0.8333, 0.2186], ["Si", 0.0, 0.0, 0.2186], ["Si", 0.1667, 0.3333, 0.2186], ["Si", 0.3333, 0.6667, 0.2186], ["Si", 0.3333, 0.1667, 0.2186], ["Si", 0.5, 0.5, 0.2186], ["Si", 0.6667, 0.8333, 0.2186], ["Si", 0.5, 1.0, 0.2186], ["Si", 0.6667, 0.3333, 0.2186], ["Si", 0.8333, 0.6667, 0.2186], ["Si", 0.8333, 0.1667, 0.2186], ["C", 0.1667, 0.6667, 0.2323], ["C", 0.3333, 0.0, 0.2323], ["C", 0.1667, 0.1667, 0.2323], ["C", 0.3333, 0.5, 0.2323], ["C", 0.5, 0.8333, 0.2323], ["C", 0.5, 0.3333, 0.2323], ["C", 0.6667, 0.6667, 0.2323], ["C", 0.8333, 0.0, 0.2323], ["C", 0.6667, 0.1667, 0.2323], ["C", 0.8333, 0.5, 0.2323], ["C", 0.0, 0.8333, 0.2323], ["C", 0.0, 0.3333, 0.2323], ["H", 0.1667, 0.6667, 0.2555], ["H", 0.3333, 0.0, 0.2555], ["H", 0.1667, 0.1667, 0.2555], ["H", 0.3333, 0.5, 0.2555], ["H", 0.5, 0.8333, 0.2555], ["H", 0.5, 0.3333, 0.2555], ["H", 0.6667, 0.6667, 0.2555], ["H", 0.8333, 0.0, 0.2555], ["H", 0.6667, 0.1667, 0.2555], ["H", 0.8333, 0.5, 0.2555], ["H", 0.0, 0.8333, 0.2555], ["H", 0.0, 0.3333, 0.2555], ["O", 0.2036, 0.7132, 0.9172], ["O", 0.5097, 0.7875, 0.6747], ["O", 0.7027, 0.6578, 0.7625], ["Ge", 0.6016, 0.1542, 0.7647], ["Ge", 0.5774, 0.6472, 0.8271], ["Ge", 0.4818, 0.2474, 0.9409], ["O", 0.5382, 0.7346, 0.7966], ["O", 0.7923, 0.9653, 0.6807], ["Ge", 0.1939, 0.5299, 0.7493], ["O", 0.986, 0.5059, 0.631], ["O", 0.4175, 0.9222, 0.8786], ["O", 0.4503, 0.0979, 0.9172], ["Ge", 0.1303, 0.9194, 0.79], ["Ge", 0.8198, 0.5342, 0.8839], ["O", 0.1072, 0.0595, 0.7781], ["O", 0.3445, 0.6648, 0.9632], ["O", 0.5257, 0.2897, 0.6792], ["Ge", 0.3698, 0.8416, 0.7835], ["O", 0.548, 0.7614, 0.8521], ["O", 0.3349, 0.1678, 0.9645], ["O", 0.4416, 0.5889, 0.9141], ["O", 0.1636, 0.4433, 0.9184], ["O", 0.4898, 0.5385, 0.6328], ["O", 0.8437, 0.6698, 0.9658], ["Ge", 0.9198, 0.6014, 0.655], ["O", 0.1693, 0.2285, 0.6856], ["O", 0.0058, 0.5315, 0.9631], ["Ge", 0.3304, 0.5028, 0.9455], ["Ge", 0.6857, 0.549, 0.7309], ["Ge", 0.4489, 0.2129, 0.7125], ["O", 0.9643, 0.3064, 0.6762], ["O", 0.0254, 0.9989, 0.6313], ["O", 0.3263, 0.7067, 0.7581], ["O", 0.0577, 0.4671, 0.7773], ["O", 0.1915, 0.3492, 0.9646], ["O", 0.8151, 0.1373, 0.9644], ["Ge", 0.5432, 0.5187, 0.8984], ["Ge", 0.1341, 0.3476, 0.665], ["Ge", 0.8126, 0.2911, 0.6568], ["O", 0.0155, 0.7551, 0.6762], ["O", 0.9889, 0.8111, 0.9236], ["O", 0.0029, 0.9877, 0.9671], ["Ge", 0.3725, 0.0652, 0.8799], ["O", 0.2897, 0.9446, 0.775], ["Ge", 0.8648, 0.8311, 0.9495], ["O", 0.5202, 0.4805, 0.8096], ["O", 0.5574, 0.9661, 0.7748], ["O", 0.3418, 0.8256, 0.8206], ["O", 0.2529, 0.6297, 0.8643], ["O", 0.9556, 0.5408, 0.9082], ["O", 0.0324, 0.2053, 0.7403], ["O", 0.624, 0.8306, 0.7322], ["O", 0.1657, 0.3284, 0.6292], ["Zr", 0.1467, 0.952, 0.6585], ["O", 0.3422, 0.0277, 0.6794], ["O", 0.9971, 0.748, 0.7791], ["O", 0.9227, 0.9098, 0.7276], ["Ge", 0.6461, 0.8484, 0.7694], ["O", 0.5587, 0.5246, 0.8606], ["O", 0.7127, 0.6589, 0.7009], ["O", 0.8249, 0.5219, 0.7491], ["O", 0.5102, 0.1121, 0.732], ["O", 0.2915, 0.4462, 0.7381], ["Zr", 0.4062, 0.8835, 0.9311], ["O", 0.8207, 0.4448, 0.6758], ["Ge", 0.0301, 0.2728, 0.8999], ["O", 0.4884, 0.9937, 0.9663], ["Ge", 0.0471, 0.6824, 0.9396], ["Ge", 0.9184, 0.4205, 0.7507], ["O", 0.8268, 0.1713, 0.6297], ["O", 0.918, 0.919, 0.8679], ["O", 0.6592, 0.2986, 0.6312], ["O", 0.1117, 0.1665, 0.9011], ["Ge", 0.4876, 0.1438, 0.6539], ["Zr", 0.588, 0.3535, 0.8284], ["O", 0.1908, 0.969, 0.889], ["O", 0.6546, 0.1232, 0.6723], ["O", 0.6672, 0.8578, 0.6292], ["O", 0.4539, 0.34, 0.9128], ["Ge", 0.4004, 0.7892, 0.8529], ["O", 0.3415, 0.1475, 0.6312], ["O", 0.4256, 0.1828, 0.8523], ["O", 0.8477, 0.1805, 0.9086], ["O", 0.7269, 0.5913, 0.9081], ["O", 0.1763, 0.8269, 0.964], ["O", 0.1696, 0.8366, 0.6285], ["O", 0.7044, 0.8333, 0.9648], ["O", 0.7101, 0.3767, 0.8662], ["Ge", 0.768, 0.0344, 0.9326], ["O", 0.281, 0.5129, 0.677], ["O", 0.7824, 0.7352, 0.8195], ["O", 0.4801, 0.4965, 0.9647], ["O", 0.3205, 0.6717, 0.6279], ["O", 0.8254, 0.6509, 0.6305], ["Ge", 0.7579, 0.8415, 0.7078], ["O", 0.6407, 0.3205, 0.9622], ["Ge", 0.9381, 0.8093, 0.843], ["Ge", 0.9657, 0.0353, 0.7557], ["Ge", 0.4165, 0.631, 0.653], ["O", 0.0546, 0.4956, 0.7234], ["O", 0.8566, 0.9372, 0.92], ["Ge", 0.6467, 0.9542, 0.6584], ["O", 0.9461, 0.6706, 0.8611], ["O", 0.2794, 0.1625, 0.7287], ["O", 0.8203, 0.9777, 0.7798], ["O", 0.7864, 0.2403, 0.7557], ["O", 0.4989, 0.0009, 0.6305], ["O", 0.5944, 0.918, 0.9205], ["O", 0.0278, 0.3834, 0.8722], ["Ge", 0.0329, 0.9749, 0.8982], ["Ge", 0.816, 0.6239, 0.7858], ["O", 0.7854, 0.4856, 0.8086], ["Ge", 0.1279, 0.5525, 0.892], ["Ge", 0.2016, 0.2701, 0.7228], ["O", 0.1089, 0.9136, 0.8276], ["O", 0.5573, 0.211, 0.7958], ["O", 0.5364, 0.3829, 0.7332]]}, "definitions": "The barrier for holes is the channel's valence edge less the insulator's, and that for electrons is the insulator's conduction edge less the channel's. By our own rule, the glass's valence edge passes over one filled level for every 20 anions, which in oxides usually puts it 0.2 to 0.7 eV under the highest, and with nitrogen can put it further. Its conduction edge passes over up to as many empty levels that are spread over fewer than ten atoms.", "run_times": ["r²SCAN and HSE06 on the channel's crystal (8 atoms): 8 s on 16 vCPUs (Intel Xeon).", "melt, quench and vibrations of the glass with PET-MAD, 6 runs (114 atoms): 2,086 to 2,244 s each on 4 vCPUs (AMD EPYC).", "r²SCAN relaxation of the glass in the DFT code, 6 runs (114 atoms): 181 to 609 s each on 16 vCPUs (AMD EPYC, Intel Xeon).", "levels of the glass in the DFT code, once with HSE06 and twice with dielectric-dependent PBE0, 6 runs (114 atoms): 412 to 1,887 s each on 16 vCPUs (AMD EPYC, Intel Xeon).", "melt and quench of the insulator on the channel with PET-MAD, 10 runs (285 atoms): 617 to 4,055 s each on 16 vCPUs (AMD EPYC, Intel Xeon).", "r²SCAN relaxation of the stack in the DFT code, 10 runs (381 atoms): 232 to 608 s each on 16 vCPUs (Intel Xeon)."]}